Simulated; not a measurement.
{"formula": "Sr2Ag3Sn", "space_group": "Cm", "property": "electric field gradients and quadrupole couplings", "method": {"name": "r²SCAN", "program": "dft", "known_error": "In our tests on 74 crystals, 83 quadrupole couplings of various elements lay typically 10% from the measured ones, and within 25% four times in five, though small ones can be far off."}, "notes": ["The gradients are for atoms at rest. Vzz is the tensor's principal value of largest size. A coupling is the size of eQVzz/h, for the isotope's tabulated quadrupole moment Q (Stone, IAEA, INDC(NDS)-0833, 2021). A site's number counts its element's sites in the structure's order.", "Spin–orbit coupling is left out, which can move the gradients at and beside Sn. In our tests it moved some heavy elements' by next to nothing, and Bi's in Bi₂Se₃ by over half."], "caution": "Some of these results are doubtful; see the notes after them.", "structure": {"cell": {"a": 11.252, "b": 4.892, "c": 7.937, "beta": 133.08}, "sites": [["Sr", "2a", 0, 0, 0], ["Sr", "2a", 0.0974, 0, 0.5992], ["Ag", "2a", 0.3809, 0, 0.1815], ["Ag", "2a", 0.3846, 0, 0.5771], ["Ag", "2a", 0.708, 0, 0.0259], ["Sn", "2a", 0.7179, 0, 0.4107]], "relaxed_in": "r²SCAN", "starting_structure": "a calculated one from the Alexandria database"}, "values": {"sites": {"Sr1": {"Vzz_1e21_V_per_m2": -1.36, "asymmetry": 0.08, "Vzz_axis": "towards a neighbouring Sn", "isotope": "87Sr", "quadrupole_coupling_size_MHz": 10.1, "highest_NQR_line_MHz": 1.68}, "Sr2": {"Vzz_1e21_V_per_m2": 2.36, "asymmetry": 0.22, "Vzz_axis": "towards a neighbouring Ag", "isotope": "87Sr", "quadrupole_coupling_size_MHz": 17.4, "highest_NQR_line_MHz": 2.9}, "Ag1": {"Vzz_1e21_V_per_m2": -7.56, "asymmetry": 0.72}, "Ag2": {"Vzz_1e21_V_per_m2": 10.6, "asymmetry": 0.93}, "Ag3": {"Vzz_1e21_V_per_m2": 7.1, "asymmetry": 0.67}, "Sn": {"Vzz_1e21_V_per_m2": 6.81, "asymmetry": 0.13}}}, "ground_state": {"method": "r²SCAN", "program": "dft", "energy_above_hull_meV_per_atom": 31, "magnetic_order": "none"}, "notes_on_the_results": {"notes": ["At Ag1, Ag2, Ag3 and Sn, a coarser mesh of k-points may change the gradient by up to a quarter, or by 0.04 × 10²¹ V/m² where it is small.", "Where the asymmetry is near 1, Vzz's sign and axis say little."]}, "run_times": {"this_property": ["r²SCAN single point with electric field gradients, 2 runs (6 atoms): 20 s (1,215 k-points) and 33 s (2,592 k-points) on 16 vCPUs (AMD EPYC)."]}}